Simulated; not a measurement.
{"formula": "LiAc2SbS6", "space_group": "P2_1/c", "property": "relaxed structure and formation energy", "method": {"name": "r²SCAN", "program": "dft", "known_error": "On compounds other than oxides and halides in our tests, it missed measured formation enthalpies by 0.06 eV per atom and volumes by 1.6% on average."}, "notes": ["A learned potential took the relaxation's first steps, and DFT finished it. No distortion of lower symmetry was looked for, except any that an order of spins or orbitals brings, so the crystal may be unstable against one.", "The values with spin–orbit coupling rest on a further run, with no atom moved. All the others leave it out.", "The hull is built from a list of measured and predicted phases of these elements, in the same method. Most of those were relaxed by a learned potential and then loosely by DFT, which in a few left the potential's cell as it was.", "A label such as S1 counts that element's sites, in the structure's order.", "The formation energy is relative to bcc Li, fcc Ac, rhombohedral Sb and orthorhombic S₈.", "Our list of phases has no other structure of this formula, so none was compared.", "Actinium has no stable isotope, so this crystal is radioactive.", "The gap in r²SCAN is typically 20 to 30% too narrow, by our tests."], "structure": {"cell": {"a": 6.703, "b": 7.329, "c": 11.704, "beta": 124.41}, "sites": [["Li", "2a", 0, 0, 0], ["Ac", "4e", 0.2213, 0.0927, 0.751], ["Sb", "2d", 0.5, 0, 0.5], ["S", "4e", 0.1446, 0.1817, 0.4525], ["S", "4e", 0.2712, 0.7009, 0.4545], ["S", "4e", 0.3468, 0.0141, 0.251]], "relaxed_in": "r²SCAN", "before_relaxation": {"source": "a calculated one from the Alexandria database", "space_group": "P2_1/c", "cell": {"a": 6.718, "b": 7.36, "c": 11.707, "beta": 124.4}, "sites": [["Li", "2a", 0, 0, 0], ["Ac", "4e", 0.2201, 0.0952, 0.751], ["Sb", "2d", 0.5, 0, 0.5], ["S", "4e", 0.141, 0.1814, 0.451], ["S", "4e", 0.2703, 0.6987, 0.4538], ["S", "4e", 0.3491, 0.0149, 0.2498]]}}, "values": {"formation_energy_eV_per_atom": -1.589, "energy_above_hull_meV_per_atom": 31, "cohesive_energy_eV_per_atom": 4.48, "band_gap_eV": 1.31, "gap_is_direct": false, "least_direct_gap_eV": 1.44, "density_g_per_cm3": 5.43, "volume_Å3_per_atom": 23.72, "magnetic_order": "none", "formation_energy_with_spin_orbit_eV_per_atom": -1.582, "band_gap_with_spin_orbit_eV": 1.24, "least_direct_gap_with_spin_orbit_eV": 1.41, "dimensions_of_bonding": 3, "is_polar": false, "nearest_neighbours_Å": {"Sb–S": 2.48, "Li–S": 2.52, "Ac–S": 3.0}, "neighbours": {"Li": "6 S (2 at 2.52, 2 at 2.62 and 2 at 2.70 Å) [LiS₆ octahedron, angles 86 to 94°]", "Ac": "8 S at 3.00 to 3.30 Å [1 more S at 3.87 Å]", "Sb": "6 S (2 at 2.48, 2 at 2.50 and 2 at 2.55 Å) [SbS₆ octahedron]", "S1": "1 Sb at 2.50 Å, 1 Li at 2.70 Å and 3 Ac (1 at 3.02, 1 at 3.15 and 1 at 3.30 Å)", "S2": "1 Sb at 2.55 Å, 1 Li at 2.62 Å and 3 Ac (1 at 3.09, 1 at 3.16 and 1 at 3.29 Å)", "S3": "1 Sb at 2.48 Å, 1 Li at 2.52 Å and 2 Ac at 3.00 and 3.01 Å"}, "shortest_distances_of_other_pairs_Å": {"Ac–Sb": 3.84, "Li–Ac": 3.85}, "lowest_mixture_of_other_formulas": [{"formula": "AcS2", "space_group": "Pnma", "share_of_atoms": 0.6, "formation_energy_eV_per_atom": -2.175, "structure_is_by_analogy": true}, {"formula": "LiSbS2", "space_group": "Pnma", "share_of_atoms": 0.4, "formation_energy_eV_per_atom": -0.787, "structure_is_from": "our own calculations"}], "energy_above_that_mixture_meV_per_atom": 31}, "notes_on_the_results": {"notes": ["Through its 6 S, Li shares faces with 2 Ac, edges with 4 Ac, and corners with 2 Ac and 6 Sb. Through its 8 S, Ac shares faces with 1 Li and 1 Sb, edges with 2 Li, 4 Ac and 2 Sb, and corners with 1 Li, 6 Ac and 1 Sb. Through its 6 S, Sb shares faces with 2 Ac, edges with 4 Ac, and corners with 6 Li and 2 Ac.", "No moments survive from a start with parallel spins.", "The band gap is indirect, from Γ to the zone-boundary point k = (0.5, 0, 0). The least direct gap lies at a point near k = (0.35, 0, 0.05). Here k is in the reciprocal axes of the conventional cell."]}, "run_times": {"relaxation_and_ground_state": ["The learned potential PET-MAD, first guess at the structure, which DFT may not use (20 atoms): 12 s on 4 vCPUs (AMD EPYC).", "r²SCAN single point, 2 runs (20 atoms): 23 s (18 k-points) and 95 s (24 k-points, spin-polarised) on 4 vCPUs (Intel Xeon).", "r²SCAN single point (20 atoms, 90 k-points): 20 s on 16 vCPUs (Intel Xeon).", "r²SCAN relaxation (20 atoms, 24 k-points, 8 steps): 64 s on 16 vCPUs (Intel Xeon).", "r²SCAN single point with band energies, 4 runs (20 atoms, 24 k-points): from 18 s (bands at 21 k-points) to 31 s (bands at 20 k-points) on 16 vCPUs (Intel Xeon), summing to 99 s.", "r²SCAN+SOC single point with band energies (20 atoms, 18 k-points, bands at 15 k-points): 2.6 min on 16 vCPUs (Intel Xeon).", "Together these used 99 vCPU-minutes."]}}